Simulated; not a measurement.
{"formula": "ZrTi2Pt4Sb4", "space_group": "I-42m", "property": "band gap under pressure", "method": {"name": "r²SCAN, from cells of slightly less and more volume with the shape and atoms relaxed, at 0 K", "program": "dft", "known_error": "In our tests of r²SCAN on nine mostly stiff crystals without moments, the gap's dE/d ln V was on average 1.0 eV from the measured one and its dE/dP 7 meV per GPa, though a soft crystal's error per GPa can be many times that."}, "notes": ["The slopes leave out spin–orbit coupling, which can change them.", "The remaining notes are on the crystal's structure and ground state.", "With spin–orbit coupling a gap in r²SCAN is usually too narrow, so it needn't be nearer the real one than the gap without."], "caution": "Some of these results are doubtful; see the notes after them.", "values": {"gap_slope_with_pressure_meV_per_GPa": 1.1, "gap_slope_with_log_volume_eV": -0.14, "least_direct_gap_slope_with_log_volume_eV": -0.38, "hydrostatic_bulk_modulus_GPa": 129}, "structure": {"cell": {"a": 6.278, "c": 12.281}, "sites": [["Zr", "2a", 0, 0, 0], ["Ti", "4d", 0, 0.5, 0.25], ["Pt", "8i", 0.2372, 0.2372, 0.1345], ["Sb", "4c", 0, 0.5, 0], ["Sb", "4e", 0, 0, 0.266]], "relaxed_in": "r²SCAN", "starting_structure": "a calculated one from the Open Quantum Materials Database"}, "ground_state": {"method": "r²SCAN", "program": "dft", "energy_above_hull_meV_per_atom": 11, "band_gap_eV": 1.03, "band_gap_with_spin_orbit_eV": 0.91, "magnetic_order": "none"}, "notes_on_the_results": {"notes": ["With 2% less and more volume (steps of 0.02 in ln V), and the shape and atoms relaxed, the pressure changes by +2.71 and −2.46 GPa, which is a bulk modulus of 129 GPa. Each 1% of volume changes a by 0.31% and c by 0.37%.", "The r²SCAN gap changes by +3 meV when squeezed and by −3 meV when stretched, so dE/d ln V is −0.14 eV and dE/dP is 1.1 meV per GPa.", "The least direct gap changes by +8 meV when squeezed and by −8 meV when stretched, so its dE/d ln V is −0.38 eV and its dE/dP is 3.0 meV per GPa.", "A slope of under 1 eV in the volume is within the method's error, so even its sign is unsure.", "The remaining notes are on the crystal's structure and ground state.", "Without spin–orbit coupling, a narrow gap in r²SCAN of a compound of Sb, Te, Hg or Tl can be too wide as well as too narrow."]}, "run_times": {"this_property": ["r²SCAN relaxation in a fixed cell, 5 runs (11 atoms, 147 k-points): from 11 s (1 step) to 21 s (4 steps) on 16 vCPUs (AMD EPYC), summing to 78 s.", "r²SCAN single point with band energies, 3 runs (11 atoms, 36 k-points, bands at 32 k-points): 25 to 26 s each on 4 vCPUs (AMD EPYC), summing to 77 s.", "Together these used 26 vCPU-minutes."]}}